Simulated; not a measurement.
{"formula": "Sc4CoNi2Zn", "space_group": "R-3m", "property": "electric field gradients and quadrupole couplings", "method": {"name": "r²SCAN", "program": "our DFT code", "known_error": "In our tests on 74 crystals, none a known magnet or with a U, 83 quadrupole couplings lay typically 10% from the measured ones, but small ones can be far off, and in four salts with nearly degenerate d orbitals Fe's Mössbauer splittings were mostly 1.6 to 3 times too large."}, "notes": ["The gradients are for atoms at rest. Vzz is the tensor's principal value of largest size. A coupling is the size of eQVzz/h, for the isotope's tabulated quadrupole moment Q (Stone, IAEA, INDC(NDS)-0833, 2021). A site's number counts its element's sites in the structure's order.", "The gradient at Ni is less sure than the known error says. In our repeats of gradients over 0.3 × 10²¹ V/m² that passed our other checks, our DFT code's and VASP's sizes differed by over a quarter at 17 of 48 sites of Ni and 12 of 44 of Ir, against 4% of all others.", "The gradients are those of the magnetic state, whose order, uneven filling of the orbitals or slight distortion can give a site a gradient or an asymmetry that the structure's symmetry forbids. Where it makes a site's atoms differ, the largest is given. An NQR line leaves out the hyperfine field of that order, which would split it.", "The remaining notes are on the crystal's structure and ground state.", "r²SCAN puts the magnetic metals Cr, Fe and Co too low in energy beside many of their compounds, so one that has been made can seem unstable, most of all where that element is among its competing phases.", "r²SCAN can give a metal moments that are too large, or that the real one lacks, and can choose the wrong order."], "caution": "Some of these results are doubtful; see the notes after them.", "structure": {"cell": {"a": 4.519, "c": 22.206}, "sites": [["Sc", "6c", 0, 0, 0.121], ["Sc", "6c", 0, 0, 0.3718], ["Co", "3a", 0, 0, 0], ["Ni", "6c", 0, 0, 0.2503], ["Zn", "3b", 0, 0, 0.5]], "relaxed_in": "r²SCAN", "starting_structure": "a calculated one from the Alexandria database"}, "values": {"sites": {"Sc1": {"Vzz_1e21_V_per_m2": -0.51, "asymmetry": 0.0, "Vzz_axis": "along c (along its bonds to Co and Ni)", "isotope": "45Sc", "quadrupole_coupling_size_MHz": 2.69, "highest_NQR_line_MHz": 0.576}, "Sc2": {"Vzz_1e21_V_per_m2": 0.48, "asymmetry": 0.0, "Vzz_axis": "along c (along its bonds to Ni and Zn)", "isotope": "45Sc", "quadrupole_coupling_size_MHz": 2.55, "highest_NQR_line_MHz": 0.546}, "Co": {"Vzz_1e21_V_per_m2": 0.87, "asymmetry": 0.0, "isotope": "59Co", "quadrupole_coupling_size_MHz": 8.84, "highest_NQR_line_MHz": 1.89}, "Ni": {"Vzz_1e21_V_per_m2": -0.1, "asymmetry": 0.0, "isotope": "61Ni", "quadrupole_coupling_size_MHz": 0.4, "highest_NQR_line_MHz": 0.2}, "Zn": {"Vzz_1e21_V_per_m2": -0.94, "asymmetry": 0.0, "isotope": "67Zn", "quadrupole_coupling_size_MHz": 2.76, "highest_NQR_line_MHz": 0.828}}}, "ground_state": {"method": "r²SCAN", "program": "our DFT code", "energy_above_hull_meV_per_atom": 25, "magnetic_order": "antiferromagnetic"}, "notes_on_the_results": {"notes": ["At Co, Ni and Zn, a coarser mesh of k-points may change the gradient by up to a quarter, or by 0.04 × 10²¹ V/m² where it is small."]}, "run_times": {"this_property": ["Our DFT code, r²SCAN single point with electric field gradients, 2 runs (16 atoms, spin-polarised): 68 s (432 k-points) and 81 s (784 k-points) on 16 vCPUs (AMD EPYC)."]}}